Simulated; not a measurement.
{"formula": "MgCdTe2", "space_group": "I-42d", "property": "pair of antisites", "of": {"defect": "Cd and Mg on each other's sites", "charge": 0}, "method": {"name": "r²SCAN+rVV10 supercell, relaxed in a fixed cell", "program": "dft", "known_error": "It wasn't checked against measurement; in our tests larger cells changed it by up to 0.52 eV, and may change it by more where the two atoms aren't neighbours or leave their sites."}, "notes": ["Two nearby atoms of unlike elements, from among Cd, Mg and Te, were exchanged in a supercell of 64 atoms that repeats every 12.9 Å, and all atoms were relaxed in the fixed cell.", "Only the neutral defect was calculated, though in a crystal with a gap a charged one may cost less.", "The values leave out spin–orbit coupling.", "The remaining notes are on the crystal's structure and ground state.", "The gap in r²SCAN+rVV10 is typically 20 to 30% too narrow, by our tests.", "With spin–orbit coupling a gap in r²SCAN+rVV10 is usually too narrow, so it needn't be nearer the real one than the gap without."], "values": {"energy_to_exchange_two_nearby_atoms_eV": 0.0}, "structure": {"cell": {"a": 6.471, "c": 12.977}, "sites": [["Mg", "4a", 0, 0, 0], ["Cd", "4b", 0, 0, 0.5], ["Te", "8d", 0.2441, 0.25, 0.125]], "relaxed_in": "r²SCAN+rVV10", "starting_structure": "a calculated one from the Materials Project"}, "ground_state": {"method": "r²SCAN+rVV10", "program": "dft", "energy_above_hull_meV_per_atom": 3, "magnetic_order": "none"}, "notes_on_the_results": {"notes": ["The cheapest pair is Cd–Mg (4.58 Å), whose exchange takes 0.00 eV.", "The mean distance to the atoms that were nearest to each site goes from 2.83 to 2.79 Å with Mg on Cd's site (4 Te) and from 2.78 to 2.82 Å with Cd on Mg's site (4 Te).", "The crystal's gap in r²SCAN+rVV10 is 2.12 eV, and the swap leaves no level deep in it, and no free electrons or holes.", "A learned potential (PET-OMat) gave DFT its first guess, and found no other low minimum by pushing the atoms around this pair, leaving aside any in which it goes back. Further pairs were relaxed only with that potential, which puts Cd–Te (2.83 Å) and Mg–Te (2.78 Å) higher, though it can misrank them."]}, "run_times": {"this_property": ["The learned potential PET-OMat, relaxations of a supercell with an antisite pair (64 atoms, 3 defect positions): 24 s on 16 vCPUs (Intel Xeon).", "r²SCAN+rVV10 relaxation in a fixed cell, 2 runs (64 atoms, 4 k-points, 4 steps): 49 to 65 s each on 16 vCPUs (AMD EPYC).", "r²SCAN+rVV10 single point, 3 runs (64 atoms): from 52 s (4 k-points, spin-polarised) to 94 s (16 k-points) on 16 vCPUs (AMD EPYC), summing to 3.6 min.", "r²SCAN+rVV10 single point, 2 runs (8 atoms): 9 s (32 k-points) and 13 s (128 k-points) on 4 vCPUs (AMD EPYC).", "Together these used 96 vCPU-minutes.", "Its runs, timed or not, include those on the perfect crystal."]}}